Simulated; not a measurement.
{"formula": "CaNi4O8", "space_group": "R-3m", "property": "shifts of the vibrations at Γ with pressure", "method": {"name": "harmonic modes at Γ, from force constants by displacements in r²SCAN+U, in cells with 2% less and more volume, with the shape and atoms relaxed, in the same magnetic order", "program": "The DFT code, with our own scripts for the modes and their slopes", "known_error": "We haven't tested a magnet's slopes against measurement, but in 14 insulators without moments, half of 62 measured slopes, all under 10 cm⁻¹ per GPa, were met within 0.4."}, "notes": ["A Grüneisen parameter is −d ln ν/d ln V, and a slope is that times the frequency over the bulk modulus, both at zero pressure and 0 K.", "In our tests, two codes' Grüneisen parameters differed by up to 0.15 for lines above 170 cm⁻¹, and mostly by up to 0.4 for those from 90 to 150, and none under 90 was compared. For a line near 90 cm⁻¹ that pressure softens fast, they were −5.9 and −4.4.", "Polar modes are taken at their transverse frequencies.", "The magnetic order lowers the symmetry, and so splits some lines. Their means are given.", "The remaining notes are on the crystal's structure and ground state.", "In our tests on oxides of divalent Mn or Ni, the gap in r²SCAN with a U was mostly too narrow, by up to 1.8 eV.", "r²SCAN+U can choose the wrong magnetic order, or give one to a crystal that really has none."], "structure": {"cell": {"a": 5.662, "c": 16.746}, "sites": [["Ca", "3a", 0, 0, 0], ["Ni", "3b", 0, 0, 0.5], ["Ni", "9d", 0.5, 0, 0.5], ["O", "6c", 0, 0, 0.2233], ["O", "18h", 0.1557, 0.8443, 0.1073]], "relaxed_in": "r²SCAN+U (U = 2.4 eV on Ni)", "starting_structure": "a calculated one from the Materials Project"}, "values": {"highest_mode_slope_cm-1_per_GPa": 2.4, "highest_mode_gruneisen_parameter": 0.36, "least_gruneisen_parameter_of_modes_from_50_cm-1": -0.06, "modes": [{"frequency_cm-1": 147, "symmetry": "Eu", "allowed_in": "infrared", "gruneisen_parameter": 1.3, "slope_cm-1_per_GPa": 1.9, "kinetic_energy_and_motion": "Ca 79%"}, {"frequency_cm-1": 188, "symmetry": "A2u", "allowed_in": "infrared", "gruneisen_parameter": 0.25, "slope_cm-1_per_GPa": 0.5, "kinetic_energy_and_motion": "Ni 92%"}, {"frequency_cm-1": 258, "symmetry": "Eu", "allowed_in": "infrared", "gruneisen_parameter": 0.89, "slope_cm-1_per_GPa": 2.3, "kinetic_energy_and_motion": "Ni 81%"}, {"frequency_cm-1": 261, "symmetry": "A1u", "allowed_in": "neither Raman nor infrared", "gruneisen_parameter": -0.06, "slope_cm-1_per_GPa": -0.2, "kinetic_energy_and_motion": "Ni 66%, O 34%"}, {"frequency_cm-1": 277, "symmetry": "A2u", "allowed_in": "infrared", "gruneisen_parameter": 2.94, "slope_cm-1_per_GPa": 8.2, "kinetic_energy_and_motion": "Ca 84%"}, {"frequency_cm-1": 281, "symmetry": "Eu", "allowed_in": "infrared", "gruneisen_parameter": 0.3, "slope_cm-1_per_GPa": 0.8, "kinetic_energy_and_motion": "Ni 69%, O 27%"}, {"frequency_cm-1": 394, "symmetry": "Eu", "allowed_in": "infrared", "gruneisen_parameter": 0.32, "slope_cm-1_per_GPa": 1.3, "kinetic_energy_and_motion": "Ni 82%, O 18%"}, {"frequency_cm-1": 428, "symmetry": "Eg", "allowed_in": "Raman", "gruneisen_parameter": 1.95, "slope_cm-1_per_GPa": 8.4, "kinetic_energy_and_motion": "O 100%"}, {"frequency_cm-1": 442, "symmetry": "A2u", "allowed_in": "infrared", "gruneisen_parameter": 0.86, "slope_cm-1_per_GPa": 3.8, "kinetic_energy_and_motion": "Ni 69%, O 26%"}, {"frequency_cm-1": 446, "symmetry": "A1g", "allowed_in": "Raman", "gruneisen_parameter": 0.49, "slope_cm-1_per_GPa": 2.2, "kinetic_energy_and_motion": "O 100%"}, {"frequency_cm-1": 460, "symmetry": "Eg", "allowed_in": "Raman", "gruneisen_parameter": 0.51, "slope_cm-1_per_GPa": 2.4, "kinetic_energy_and_motion": "O 100%"}, {"frequency_cm-1": 487, "symmetry": "A2g", "allowed_in": "neither Raman nor infrared", "gruneisen_parameter": 0.56, "slope_cm-1_per_GPa": 2.7, "kinetic_energy_and_motion": "O 100%; stretches Ni–O"}, {"frequency_cm-1": 505, "symmetry": "Eg", "allowed_in": "Raman", "gruneisen_parameter": 0.4, "slope_cm-1_per_GPa": 2.1, "kinetic_energy_and_motion": "O 100%; stretches Ni–O"}, {"frequency_cm-1": 528, "symmetry": "Eu", "allowed_in": "infrared", "gruneisen_parameter": 0.59, "slope_cm-1_per_GPa": 3.1, "kinetic_energy_and_motion": "O 79%, Ni 21%; stretches Ni–O"}, {"frequency_cm-1": 537, "symmetry": "Eu", "allowed_in": "infrared", "gruneisen_parameter": 0.67, "slope_cm-1_per_GPa": 3.6, "kinetic_energy_and_motion": "O 73%, Ni 27%; stretches Ni–O"}, {"frequency_cm-1": 538, "symmetry": "A1u", "allowed_in": "neither Raman nor infrared", "gruneisen_parameter": 0.69, "slope_cm-1_per_GPa": 3.7, "kinetic_energy_and_motion": "O 66%, Ni 34%; stretches Ni–O"}, {"frequency_cm-1": 553, "symmetry": "Eu", "allowed_in": "infrared", "gruneisen_parameter": 1.34, "slope_cm-1_per_GPa": 7.5, "kinetic_energy_and_motion": "O 88%; stretches Ni–O"}, {"frequency_cm-1": 566, "symmetry": "A2u", "allowed_in": "infrared", "gruneisen_parameter": 0.94, "slope_cm-1_per_GPa": 5.3, "kinetic_energy_and_motion": "O 77%, Ni 22%; stretches Ni–O"}, {"frequency_cm-1": 574, "symmetry": "Eg", "allowed_in": "Raman", "gruneisen_parameter": 0.45, "slope_cm-1_per_GPa": 2.6, "kinetic_energy_and_motion": "O 100%; stretches Ni–O"}, {"frequency_cm-1": 590, "symmetry": "A1g", "allowed_in": "Raman", "gruneisen_parameter": 0.49, "slope_cm-1_per_GPa": 2.9, "kinetic_energy_and_motion": "O 100%"}, {"frequency_cm-1": 594, "symmetry": "A2u", "allowed_in": "infrared", "gruneisen_parameter": 0.37, "slope_cm-1_per_GPa": 2.2, "kinetic_energy_and_motion": "O 89%; stretches Ni–O"}, {"frequency_cm-1": 610, "symmetry": "A1g", "allowed_in": "Raman", "gruneisen_parameter": 0.88, "slope_cm-1_per_GPa": 5.4, "kinetic_energy_and_motion": "O 100%; stretches Ni–O"}, {"frequency_cm-1": 619, "symmetry": "Eu", "allowed_in": "infrared", "gruneisen_parameter": 0.44, "slope_cm-1_per_GPa": 2.8, "kinetic_energy_and_motion": "O 63%, Ni 37%; stretches Ni–O"}, {"frequency_cm-1": 655, "symmetry": "A2u", "allowed_in": "infrared", "gruneisen_parameter": 0.36, "slope_cm-1_per_GPa": 2.4, "kinetic_energy_and_motion": "O 63%, Ni 37%; stretches Ni–O"}], "bulk_modulus_GPa": 99, "percent_change_of_axes_for_1_percent_of_volume": {"a": 0.2, "c": 0.6}}, "ground_state": {"method": "r²SCAN+U", "program": "dft", "energy_above_hull_meV_per_atom": 24, "magnetic_order": "antiferromagnetic"}, "notes_on_the_results": {"notes": ["A separate calculation of its harmonic spectrum, by frozen waves, found no imaginary mode at its own wavevectors."]}, "run_times": {"this_property": ["r²SCAN+U relaxation in a fixed cell, 7 runs (26 atoms, 144 k-points, spin-polarised): from 26 s (1 step) to 1.7 min (4 steps) on 16 vCPUs (AMD EPYC), summing to 7.0 min.", "r²SCAN+U finite-difference Γ-point phonons with their ground state, 3 runs (26 atoms, 144 k-points, spin-polarised): 85 min to 1.8 h each on 16 vCPUs (AMD EPYC), summing to 4.9 h.", "Together these used 80 vCPU-hours."]}}